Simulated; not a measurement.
{"formula": "Ge2TeSe", "space_group": "R-3m", "property": "Raman spectrum", "method": {"name": "harmonic modes at Γ, from force constants, Born charges and Raman tensors by perturbation theory in r²SCAN, with Placzek's formula for a powder's areas at 532 nm and 300 K, off resonance", "program": "The DFT code, with our own scripts for the modes, their symmetries and their areas", "known_error": "In our tests on 40 insulators, half of 110 measured Raman lines were met within 1.4%, and nine in ten within 7%; none of those crystals had an imaginary mode at Γ."}, "notes": ["Strongest means of largest area. Widths aren't calculated, and a narrow line may stand taller.", "The values leave out spin–orbit coupling.", "The remaining notes are on the crystal's structure and ground state.", "The ground state's two gaps alone don't show whether spin–orbit coupling has inverted the bands.", "With spin–orbit coupling a gap in r²SCAN is usually too narrow, unless the bands are inverted, so it needn't be nearer the real one than the gap without."], "caution": "Some of these results are doubtful; see the notes after them.", "values": {"lines_allowed_by_symmetry": 2, "strongest_line_cm-1": null, "strongest_line_percent_of_area": null, "strongest_line_efficiency_1e-9_per_cm_per_sr": null, "total_efficiency_1e-9_per_cm_per_sr": null, "lines": [{"frequency_cm-1": 96, "symmetry": "Eg", "area_percent_of_strongest": null, "kinetic_energy_and_motion": "Ge 100%"}, {"frequency_cm-1": 169, "symmetry": "A1g", "area_percent_of_strongest": null, "kinetic_energy_and_motion": "Ge 100%"}], "optical_modes_by_where_symmetry_allows_them": {"Raman": "A1g + Eg", "infrared": "2A2u + 2Eu"}, "mean_electronic_permittivity": 60.45}, "structure": {"cell": {"a": 4.108, "c": 20.02}, "sites": [["Ge", "6c", 0, 0, 0.2447], ["Te", "3a", 0, 0, 0], ["Se", "3b", 0, 0, 0.5]], "relaxed_in": "r²SCAN", "starting_structure": "a calculated one from the Materials Project"}, "ground_state": {"method": "r²SCAN", "program": "dft", "energy_above_hull_meV_per_atom": 97, "magnetic_order": "none"}, "notes_on_the_results": {"notes": ["In r²SCAN the crystal has almost no gap, so any laser would be in resonance.", "In r²SCAN the least direct gap is only 0.30 eV, under our limit of 0.7 eV, below which a response of third order depends strongly on the gap, and may not be converged. So the lines' areas are unsettled, and nothing that rests on them counts as a value.", "By the unsettled areas, the line of largest area, at 96 cm⁻¹ and of symmetry Eg, has an efficiency of 27366 × 10⁻⁹ per cm and steradian, and 51% of the area of all the lines. Together, they have 53895 × 10⁻⁹ per cm and steradian.", "The line at 169 cm⁻¹ is 97% as strong as the strongest, so a small error could make them change places.", "With a least direct gap of only 0.30 eV in r²SCAN, the Raman strengths are rough, and in our test a gap of 1.2 eV gave ZnO the wrong strongest line. They grow fast as a gap narrows, so any error in the gap shows in them, and a laser of 2.33 eV that is near the real gap, or above it, gives other strengths, by resonance.", "An imaginary frequency means that in r²SCAN the crystal would distort along that vibration. Moving the atoms along the vibration at 124i cm⁻¹ would lower the space group to Cm or C2, or further, depending on how its components are combined.", "An imaginary mode, Eu at 124i cm⁻¹, isn't Raman-active, and so isn't among the lines.", "Its harmonic spectrum, by frozen waves, has a mode of 119i cm⁻¹ at Γ, so the crystal may distort at 0 K, and all of this is for the undistorted structure.", "The remaining notes are on the crystal's structure and ground state.", "In r²SCAN, a gap as narrow as this crystal's is often half the real one, or less."]}, "run_times": {"this_property": ["r²SCAN DFPT Γ-point phonons, permittivity and Born charges with their ground state (4 atoms, 500 k-points, 1,372-point k-mesh for the density and further k-points of its own for the field's response): 2.1 min on 16 vCPUs (AMD EPYC).", "r²SCAN DFPT Raman tensors and χ⁽²⁾ with their ground state (4 atoms, 6×6×6 k-mesh, 11×11×11 k-mesh for the density and further k-points of its own for the field's response): 43 min on 16 vCPUs (AMD EPYC).", "Together these used 12 vCPU-hours."]}}